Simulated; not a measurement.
{"formula": "RbLiZn3O4", "space_group": "Cm", "property": "orbital make-up of the electronic states", "method": {"name": "r²SCAN, with Löwdin's projections of the states", "program": "our DFT code", "known_error": "In our tests on 61 crystals, our DFT code and VASP agreed within 0.05 eV on a centre and 1 point on a share nine times in ten, but another choice of orbitals often changes a share by 10 to 60% of itself, and typically moves a centre by 0.1 eV, or by 0.3 for an early metal's d and 0.7 for a metal's p."}, "notes": ["Our DFT code projects the states on free atoms' orbitals, made orthogonal by Löwdin's method, and our own script averages over energy, so counts and shares are approximate.", "A shell's centre is the mean energy of the middle 80% of its filled states, over all its element's atoms, and its marks are the means around their 10% and 90% points. Its count includes its share of the bonds, so a formally empty shell has one too.", "What a shell has below the lowest energy that is counted, as in the 2s bands of N, O and F, is left out, so its count can be short.", "In our tests against measurement (in arXiv:1505.05245 and arXiv:2007.11150), r²SCAN put the d states of Zn and Cd 1.6 to 3.2 eV too high.", "Energies are from the valence-band top, and states are counted down to −12 eV, or −17 for Rb 4p and Zn 3d. A shell may have gaps between its marks, so its centre is a mean and needn't be a level. Weight in a distant band can pull a mark far out, and the centre too.", "The shares of the highest filled and the lowest empty state are means over any states that are degenerate with them. Those within 0.3 eV can differ, since a flatter band nearby can outweigh that state.", "These states are calculated without spin–orbit coupling, which would split Rb 4p.", "The remaining notes are on the crystal's structure and ground state.", "The gap of an oxide of Zn, Cd, In or tetravalent Sn in r²SCAN is often half the real one."], "caution": "Some of these results are doubtful; see the notes after them.", "values": {"filled_shells": {"Rb 4p": {"electrons_per_atom": 5.9, "centre_eV": -9.9, "lower_mark_eV": -10.3, "upper_mark_eV": -9.2}, "Zn 3d": {"electrons_per_atom": 9.9, "centre_eV": -4.72, "lower_mark_eV": -5.6, "upper_mark_eV": -2.5}, "O 2p": {"electrons_per_atom": 5.4, "centre_eV": -2.27, "lower_mark_eV": -5.5, "upper_mark_eV": -0.5}}, "shares_within_0.3_eV_of_the_valence_band_top_percent": {"O 2p": 79, "Zn 3d": 18, "the rest": 2}, "shares_within_0.3_eV_of_the_conduction_band_bottom_percent": {"O 2p": 11, "Zn 3d": 1, "the rest": 87}, "shares_of_the_highest_filled_state_percent": {"O 2p": 78, "Zn 3d": 20, "the rest": 2}, "shares_of_the_lowest_empty_state_percent": {"O 2p": 7, "Zn 3d": 1, "the rest": 92}}, "structure": {"cell": {"a": 11.563, "b": 3.375, "c": 8.158, "beta": 134.51}, "sites": [["Rb", "2a", 0, 0, 0], ["Li", "2a", 0.1829, 0, 0.8057], ["Zn", "2a", 0.3829, 0, 0.5567], ["Zn", "2a", 0.6364, 0, 0.4643], ["Zn", "2a", 0.8072, 0, 0.1599], ["O", "2a", 0.238, 0, 0.6252], ["O", "2a", 0.4084, 0, 0.1867], ["O", "2a", 0.6108, 0, 0.8232], ["O", "2a", 0.7809, 0, 0.3742]], "relaxed_in": "r²SCAN", "starting_structure": "a calculated one, made by putting other elements into a structure from the Materials Project or the Crystallography Open Database and relaxing it with the learned potential PET-OMat"}, "ground_state": {"method": "r²SCAN", "program": "our DFT code", "energy_above_hull_meV_per_atom": 6, "magnetic_order": "none"}, "notes_on_the_results": {"notes": ["The highest energy at which Rb 4p holds most of the states is −9.14 eV, and the next band begins 3.20 eV above that.", "The rest of the states lies in shells that aren't named, such as most elements' outer s, or in no orbital, as between the atoms. At the conduction-band bottom it is so large that the named shells are a poor description. Most metals' empty p shells aren't projected on, so their neighbours' counts and shares take in part of that weight."]}, "run_times": {"this_property": ["Our DFT code, r²SCAN single point with density of states (9 atoms, 8×8×8 k-mesh, 18×18×18 k-mesh for the density of states): 61 s on 16 vCPUs (AMD EPYC)."]}}